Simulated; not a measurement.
{"formula": "LaPd5Si2", "space_group": "Immm", "property": "plasma frequency and Fermi velocity", "method": {"name": "r²SCAN", "program": "The DFT code and BoltzTraP2 26.3.1", "known_error": "In our tests on 28 metals, its plasma frequencies missed the measured ones by 13% in the median and were mostly too high, most of all in the magnets Fe and FeSn, at 1.7 and 2.6 times the measured."}, "notes": ["BoltzTraP2 interpolated the bands from 1976 irreducible k-points. The sums over the Fermi surface are at 300 K, without spin–orbit coupling. The plasma frequency is Drude's, unscreened. All electrons are taken to have one mean free path λ, which isn't calculated. Correlations that make electrons heavier are left out."], "structure": {"cell": {"a": 3.95, "b": 7.029, "c": 9.798}, "sites": [["La", "2a", 0, 0, 0], ["Pd", "2d", 0.5, 0, 0.5], ["Pd", "8l", 0, 0.1948, 0.3466], ["Si", "4j", 0.5, 0, 0.2587]], "relaxed_in": "r²SCAN", "starting_structure": "a calculated one from the Open Quantum Materials Database"}, "values": {"plasma_frequency_eV": 3.6, "rms_fermi_velocity_1e5_m_per_s": 4.78, "resistivity_times_mean_free_path_1e-16_ohm_m2": 18.9, "lowest_plasma_frequency_eV": 3.0, "highest_plasma_frequency_eV": 3.96, "resistivity_times_mean_free_path_along_best_axis_1e-16_ohm_m2": 15.9, "resistivity_times_mean_free_path_along_worst_axis_1e-16_ohm_m2": 25.9}, "ground_state": {"method": "r²SCAN", "program": "dft", "energy_above_hull_meV_per_atom": 26, "magnetic_order": "none"}, "notes_on_the_results": {"notes": ["The plasma frequency is 3.96 eV along b, 3.78 along a and 3.00 along c, with a root mean square of 3.60. On their own k-mesh, these sums have 0.37 states per eV and atom at the Fermi level.", "The resistivity times λ is 15.9 × 10⁻¹⁶ Ω m² along b, 17.4 along a and 25.9 along c, with a harmonic mean of 18.9."]}, "run_times": {"this_property": ["r²SCAN single point with band energies (8 atoms, 320 k-points, bands at 98 k-points): 22 s on 4 vCPUs (Intel Xeon).", "r²SCAN single point with band energies, 7 runs (8 atoms, 320 k-points): from 11 s (bands at 320 k-points) to 21 s (bands at 988 k-points) on 16 vCPUs (AMD EPYC), summing to 1.9 min.", "BoltzTraP2, band interpolation and Boltzmann transport, 4 runs (8 atoms, 5 bands): from 4 s (98 irreducible k-points) to 26 s (1,976 irreducible k-points) on 4 vCPUs (AMD EPYC), summing to 41 s.", "Together these used 34 vCPU-minutes."]}}